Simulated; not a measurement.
{"formula": "Cu2SnTe2", "space_group": "C2/c", "property": "orbital make-up of the electronic states", "method": {"name": "r²SCAN+rVV10, with Löwdin's projections of the states", "program": "our DFT code", "known_error": "In our tests on 61 crystals, our DFT code and VASP agreed within 0.05 eV on a centre and 1 point on a share nine times in ten, but another choice of orbitals often changes a share by 10 to 60% of itself, and typically moves a centre by 0.1 eV, or by 0.3 for an early metal's d and 0.7 for a metal's p."}, "notes": ["Our DFT code projects the states on free atoms' orbitals, made orthogonal by Löwdin's method, and our own script averages over energy, so counts and shares are approximate.", "A shell's centre is the mean energy of the middle 80% of its filled states, over all its element's atoms, and its marks are the means around their 10% and 90% points. Its count includes its share of the bonds, so a formally empty shell has one too.", "Energies are from the valence-band top, and states are counted down to −12 eV, or −17 for Sn 5s, Sn 5p, Te 5s and Te 5p. A shell may have gaps between its marks, so its centre is a mean and needn't be a level. Weight in a distant band can pull a mark far out, and the centre too.", "The shares of the highest filled and the lowest empty state are means over any states that are degenerate with them. Those within 0.3 eV can differ, since a flatter band nearby can outweigh that state.", "The rest of the states lies in shells that aren't named, such as most elements' outer s, or in no orbital, as between the atoms. Most metals' empty p shells aren't projected on, so their neighbours' counts and shares take in part of that weight.", "These states are calculated without spin–orbit coupling, which would split Sn 5p and Te 5p.", "The remaining notes are on the crystal's structure and ground state.", "r²SCAN+rVV10 puts Cu's and Ag's filled d levels too high, so such a compound's gap is typically 0.6 to 1.1 eV too narrow, and can close."], "values": {"filled_shells": {"Cu 3d": {"electrons_per_atom": 9.8, "centre_eV": -3.14, "lower_mark_eV": -4.3, "upper_mark_eV": -2.1}, "Sn 5s": {"electrons_per_atom": 1.9, "centre_eV": -6.64, "lower_mark_eV": -9.7, "upper_mark_eV": -1.5}, "Sn 5p": {"electrons_per_atom": 2.1, "centre_eV": null, "lower_mark_eV": null, "upper_mark_eV": -1.6}, "Te 5s": {"electrons_per_atom": 1.8, "centre_eV": -11.96, "lower_mark_eV": -12.9, "upper_mark_eV": -6.9}, "Te 5p": {"electrons_per_atom": 4.5, "centre_eV": -3.55, "lower_mark_eV": -6.3, "upper_mark_eV": -1.2}}, "shares_within_0.3_eV_of_the_valence_band_top_percent": {"Te 5p": 60, "Cu 3d": 22, "Sn 5s": 8, "Sn 5p": 5, "Te 5s": 1, "the rest": 5}, "shares_within_0.3_eV_of_the_conduction_band_bottom_percent": {"Sn 5p": 47, "Te 5p": 11, "Cu 3d": 8, "Te 5s": 5, "Sn 5s": 1, "the rest": 28}, "shares_of_the_highest_filled_state_percent": {"Te 5p": 56, "Sn 5s": 27, "Cu 3d": 7, "Sn 5p": 3, "the rest": 7}, "shares_of_the_lowest_empty_state_percent": {"Sn 5p": 57, "Cu 3d": 12, "Te 5p": 10, "Te 5s": 10, "Sn 5s": 2, "the rest": 9}}, "structure": {"cell": {"a": 8.28, "b": 13.012, "c": 6.256, "beta": 129.57}, "sites": [["Cu", "8f", 0.1658, 0.0321, 0.0598], ["Sn", "4e", 0, 0.393, 0.25], ["Te", "4e", 0, 0.13, 0.25], ["Te", "4e", 0, 0.6313, 0.25]], "relaxed_in": "r²SCAN+rVV10", "starting_structure": "a calculated one from the Alexandria database"}, "ground_state": {"method": "r²SCAN+rVV10", "program": "our DFT code", "energy_above_hull_meV_per_atom": 116, "magnetic_order": "none"}, "notes_on_the_results": {"notes": ["Part of Sn 5p lies far down, among the s bands, which pull its lower mark down to −10.6 eV, and can pull its centre too, which comes out at −4.31 eV, so neither is given as a value."]}, "run_times": {"this_property": ["Our DFT code, r²SCAN+rVV10 single point with density of states (10 atoms, 6×6×6 k-mesh, 10×10×10 k-mesh for the density of states): 39 s on 16 vCPUs (AMD EPYC)."]}}